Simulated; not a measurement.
{"formula": "Rb2Cu2TiS4", "space_group": "P4_2/mcm", "property": "relaxed structure and ground state", "method": {"name": "r²SCAN", "program": "dft", "in_general": "The crystal is relaxed with density functional theory in a plane-wave PAW code, using r²SCAN, a meta-GGA functional, with spin. DFT starts from a learned potential's guess (PET-MAD or PET-OMat) where that lies near the starting structure, and from the starting structure too where the guess goes far. A few collinear magnetic orders are tried wherever a moment survives, and the relaxation keeps the starting symmetry unless such an order lowers it. All this is at 0 K, for perfectly ordered crystals, without zero-point energy, spin–orbit coupling, a Hubbard U or long-range dispersion forces."}, "values": {"volume_Å3_per_atom": 23.09, "density_g_per_cm3": 3.79, "formation_energy_eV_per_atom": -1.242, "cohesive_energy_eV_per_atom": 4.11, "band_gap_eV": 1.85, "least_direct_gap_eV": 2.11, "magnetic_order": "none"}, "structure": {"cell": {"a": 5.591, "c": 13.294}, "sites": [["Rb", "4i", 0.2611, 0.2611, 0], ["Cu", "4e", 0, 0.5, 0.25], ["Ti", "2b", 0, 0, 0.25], ["S", "8o", 0.2387, 0.2387, 0.3454]], "relaxed_in": "r²SCAN", "starting_structure": "a measured one from the Crystallography Open Database", "before_relaxation": {"space_group": "P4_2/mcm", "cell": {"a": 5.605, "c": 13.154}, "sites": [["Rb", "4i", 0.2631, 0.2631, 0], ["Cu", "4e", 0, 0.5, 0.25], ["Ti", "2b", 0, 0, 0.25], ["S", "8o", 0.2368, 0.2368, 0.348]]}}, "measured": ["Measured at 153 K: a = 5.605 Å and c = 13.154 Å (Huang and Ibers, Inorganic Chemistry, 2001; COD 4319681). The relaxed volume is 0.6% larger. In the measured cell, the relaxed fractional coordinates put every atom within 0.04 Å of its measured place."], "notes_on_the_results": {"notes": ["Relaxed Rb₂Cu₂TiS₄: space group P4_2/mcm, 18 atoms in the primitive cell, 23.09 Å³ per atom, 3.79 g/cm³", "Neighbours: Rb has 8 S at 3.47 Å [RbS₈ cube]. Cu has 4 S at 2.35 Å and 2 Ti at 2.80 Å [CuS₄ tetrahedron, angles 103 to 115°]. Ti has 4 S at 2.27 Å and 4 Cu at 2.80 Å [TiS₄ tetrahedron]. S has 1 Ti at 2.27 Å, 2 Cu at 2.35 Å and 4 Rb at 3.47 Å. The shortest Rb–Rb distance is 3.78 Å, Rb–Cu 3.87 Å, Rb–Ti 3.91 Å and Cu–Cu 3.95 Å.", "Formation energy: −1.242 eV per atom, from bcc Rb (space group Im-3m), fcc Cu (space group Fm-3m), ω-Ti (space group P6/mmm, lower in r²SCAN than its usual form) and orthorhombic S₈ (space group Fddd).", "Magnetism: no moments survive from a start with parallel spins.", "Band gap (r²SCAN): 1.85 eV, indirect, from M to Γ. The least direct gap is 2.11 eV, at a point near k = (0.03, 0.02, 0). Here k is in the reciprocal axes of the conventional cell."]}, "run_times": {"this_calculation": ["r²SCAN single point, 2 runs (18 atoms): 15 s (100 k-points) and 18 s (32 k-points, spin-polarised) on 4 vCPUs (AMD EPYC).", "r²SCAN relaxation (18 atoms, 32 k-points, 4 steps): 15 s on 4 vCPUs (AMD EPYC).", "r²SCAN single point with band energies, 3 runs (18 atoms, 32 k-points): from 9 s (bands at 6 k-points) to 17 s (bands at 25 k-points) on 4 vCPUs (AMD EPYC), summing to 37 s.", "Together these used 5.7 vCPU-minutes."]}}